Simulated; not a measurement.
{"formula": "AgBiMo2O8", "space_group": "I-4m2", "property": "dielectric response", "method": {"name": "r²SCAN perturbation theory, at 0 K", "program": "dft", "known_error": "In our tests of r²SCAN on salts of Pb or Bi, without spin–orbit coupling, no electronic permittivity under 10 was compared with a measurement."}, "notes": ["The indices and the reflectance, at normal incidence, hold well below the gap and above the vibrations, and the polarisability is by Clausius and Mossotti's relation. A single permittivity is a mean over directions, and the single index and the reflectance follow from the mean electronic permittivity. The principal indices are listed lowest first, and the birefringence is their spread.", "Tensors have x along a and y in the plane of a and b, and a Born tensor is that of the atom at its site's listed position, with a row for each direction of the field. An element's sites are numbered in the structure's order.", "The listed frequencies are harmonic, at Γ and transverse, with each degenerate set given once, and a negative one is imaginary. Stability away from Γ wasn't calculated.", "The remaining notes are on the crystal's structure and ground state.", "r²SCAN puts Cu's and Ag's filled d levels too high, so such a compound's gap is typically 0.8 to 1.5 eV too narrow, and can close.", "With spin–orbit coupling a gap in r²SCAN is usually too narrow, so it needn't be nearer the real one than the gap without."], "caution": "Some of these results are doubtful; see the notes after them.", "structure": {"cell": {"a": 7.449, "c": 6.644}, "sites": [["Ag", "2a", 0, 0, 0], ["Bi", "2c", 0, 0.5, 0.25], ["Mo", "2b", 0, 0, 0.5], ["Mo", "2d", 0, 0.5, 0.75], ["O", "8i", 0.1946, 0, 0.6519], ["O", "8i", 0.3165, 0, 0.0795]], "relaxed_in": "r²SCAN", "starting_structure": "a calculated one from the Alexandria database"}, "values": {"static_permittivity": null, "electronic_permittivity": 4.52, "ionic_permittivity": null, "refractive_index": 2.13, "principal_refractive_indices": [2.059, 2.059, 2.255], "birefringence": 0.195, "reflectance_below_the_gap": 0.13, "electronic_polarisability_Å3_per_formula_unit": 23.8, "static_permittivity_tensor": null, "electronic_permittivity_tensor": [[4.24, 0, 0], [0, 4.24, 0], [0, 0, 5.08]], "born_charges_e": [{"site": "Ag", "mean": 1.4, "tensor": [[1.38, 0, 0], [0, 1.38, 0], [0, 0, 1.45]]}, {"site": "Bi", "mean": 5.94, "tensor": [[5.49, 0, 0], [0, 5.49, 0], [0, 0, 6.84]]}, {"site": "Mo1", "mean": 4.68, "tensor": [[4.78, 0, 0], [0, 4.78, 0], [0, 0, 4.49]]}, {"site": "Mo2", "mean": 3.77, "tensor": [[2.92, 0, 0], [0, 2.92, 0], [0, 0, 5.48]]}, {"site": "O1", "mean": -2.15, "tensor": [[-4.13, 0, -1.72], [0, -0.54, 0], [-1.56, 0, -1.78]]}, {"site": "O2", "mean": -1.8, "tensor": [[-1.93, 0, -0.52], [0, -0.68, 0], [-1.37, 0, -2.79]]}], "infrared_active_frequencies_cm-1": [-19, 54, 73, 87, 101, 122, 131, 162, 269, 301, 328, 366, 776, 785, 806, 812], "permittivity_that_each_adds": null, "other_optical_frequencies_cm-1": [40, 140, 264, 302, 322, 365, 884, 940], "highest_polar_longitudinal_frequency_cm-1": 911}, "ground_state": {"method": "r²SCAN", "program": "dft", "energy_above_hull_meV_per_atom": 61, "magnetic_order": "none"}, "notes_on_the_results": {"notes": ["The static permittivity is too unsure to count as a result. A polar vibration, at 19i cm⁻¹, is too near zero to tell whether the crystal would distort, since for such a vibration a real frequency under 22 cm⁻¹ can't be told from an imaginary one. From the electrons and the real vibrations alone, the static permittivity would be 13.1 in the plane of a and b and 67.0 along c, with a mean of 31.1. That leaves out a polar vibration that came out imaginary or at zero, so a real crystal's value may be far higher for a field along that vibration's dipole.", "The lowest optical vibration's kinetic energy is 46% Bi and 38% O, and the highest one's 100% O.", "By site, the lowest vibration's kinetic energy is 46% Bi and 29% O2.", "The remaining notes are on the crystal's structure and ground state.", "The crystal lies 61 meV per atom above another structure of this formula, one from OQMD in space group I-4."]}, "run_times": {"this_property": ["r²SCAN DFPT Γ-point phonons, permittivity and Born charges with their ground state (12 atoms, 5×5×5 k-mesh, further k-points of its own for the field's response): 58 s on 16 vCPUs (Intel Xeon)."]}}